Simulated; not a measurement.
{"formula": "MgZnSi2P4", "space_group": "I-4", "property": "piezoelectric response", "method": {"name": "r²SCAN, from the Berry phases and stresses of strained cells, the Born charges and the vibrations at Γ, at 0 K", "program": "dft", "known_error": "In our tests of r²SCAN on three crystals like wurtzite, d₃₃ was 2 to 20% from the measured one, and a soft crystal's coefficients, or those whose electrons' and atoms' parts largely cancel, can be much further off."}, "notes": ["The coefficients are the independent ones of one domain, in Voigt's notation, with x along a and y in the plane of a and b. e is for a held strain, and d for a free crystal.", "The remaining notes are on the crystal's structure and ground state.", "The gap in r²SCAN is typically 20 to 30% too narrow, by our tests."], "caution": "Some of these results are doubtful; see the notes after them.", "values": {"largest_longitudinal_e_C_per_m2": 0.11, "largest_longitudinal_d_pC_per_N": 1.0, "largest_shear_d_pC_per_N": 1.7, "size_of_hydrostatic_d_pC_per_N": 0.0, "largest_longitudinal_g_mV_m_per_N": 10.0, "largest_thickness_coupling_k2_percent": 0.1, "largest_shear_thickness_coupling_k2_percent": 0.2, "largest_clamped_film_e31f_C_per_m2": 0.11, "largest_harvesting_figure_GPa": 0.1, "e_C_per_m2": {"e14": 0.09, "e15": 0.05, "e31": 0.05, "e36": 0.06}, "d_pC_per_N": {"d14": 1.4, "d15": 0.8, "d31": 0.7, "d36": 1.0}, "elastic_constants_GPa": {"C11": 132, "C12": 59.3, "C13": 67.6, "C33": 120, "C44": 63.0, "C66": 57.2, "C16": -0.8}}, "structure": {"cell": {"a": 5.525, "c": 10.435}, "sites": [["Mg", "2a", 0, 0, 0], ["Zn", "2c", 0, 0.5, 0.25], ["Si", "2b", 0, 0, 0.5], ["Si", "2d", 0, 0.5, 0.75], ["P", "8g", 0.2201, 0.2413, 0.6289]], "relaxed_in": "r²SCAN", "starting_structure": "a calculated one from the Open Quantum Materials Database"}, "ground_state": {"method": "r²SCAN", "program": "dft", "energy_above_hull_meV_per_atom": 16, "magnetic_order": "none"}, "notes_on_the_results": {"notes": ["The longitudinal e is largest in size along (x, y, z) = (0.72, 0.39, 0.58), at +0.11 C/m². Of that, −0.57 comes from the electrons with the atoms held, and +0.68 from the atoms' shifts.", "A plate's most nearly longitudinal thickness vibration has a coupling k² of up to 0.1%, with the plate's normal along (x, y, z) = (0.75, 0.37, 0.56). Along it, the static permittivity with the cell held is 10.7, and the stiffness against stretching is 163 GPa. A shear thickness vibration's k² is up to 0.2%, with the normal along (x, y, z) = (0.87, 0.49, 0.00). Its motion is along (x, y, z) = (0.00, 0.00, 1.00), with an e of 0.10 C/m² in size and a stiffness at zero field of 63.0 GPa. The static permittivity along that normal is 10.7.", "In a film that its substrate holds in the plane, the transverse coefficient e₃₁,f, which is the charge on its faces for a stretch in the plane, is up to 0.11 C/m² in size, with the film's normal along (x, y, z) = (0.15, 0.97, 0.18). With that normal, e₃₁,f is +0.11 C/m² for a stretch along (x, y, z) = (0.69, −0.23, 0.69), against −0.08 for one across that. Of the +0.11, −0.46 comes from the electrons with the atoms held, and +0.57 from the atoms' shifts, to which the vibration at 481 cm⁻¹ (55% Si and 44% P, by kinetic energy) gives +0.35. The harvesting figure e₃₁,f²/ε is up to 0.1 GPa, with the normal along (x, y, z) = (0.15, 0.97, 0.18), where the film's relative permittivity is 10.7.", "In size, the largest longitudinal d is 1.0 pC/N, along (x, y, z) = (0.74, 0.35, 0.58). The largest voltage coefficient g of a plate with electrodes on its faces, which is d over the free crystal's permittivity, both along its normal, is 10.0 mV m/N, along (x, y, z) = (0.74, 0.35, 0.58). The largest shear coefficient of any cut is 1.7 pC/N in size, with the field along c, and the shear in the plane normal to the field. The crystal isn't polar, so an equal pressure on all sides gives no polarisation.", "The electrons' and the atoms' parts largely cancel, so e and the figures that follow from it are rough."]}, "run_times": {"this_property": ["r²SCAN DFPT Γ-point phonons, permittivity and Born charges with their ground state (8 atoms, 5×5×5 k-mesh, further k-points of its own for the field's response): 31 s on 16 vCPUs (AMD EPYC).", "r²SCAN single point with Berry-phase polarisation, 5 runs (8 atoms, 6×6×6 k-mesh): 19 to 41 s each on 4 vCPUs (AMD EPYC), summing to 2.6 min.", "Together these used 19 vCPU-minutes."]}}